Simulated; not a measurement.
{"formula": "Pd4SnSb12", "space_group": "Im-3", "property": "Mössbauer parameters", "of": {"nucleus": "121Sb"}, "method": {"name": "r²SCAN+rVV10", "program": "dft", "known_error": "In our tests its isomer shifts missed 16 measured ones by 0.5 mm/s on average, and its quadrupole couplings missed 83 measured ones of various elements, three of them Sb's, by 10% in the median."}, "notes": ["The parameters are for atoms at rest. Velocities are for the γ ray of 37.13 keV. The coupling is eQVzz, for the ground level's tabulated quadrupole moment Q of −543 mb (Stone, IAEA, INDC(NDS)-0833, 2021).", "The isomer shift is against InSb, from the density at the nucleus by a straight line that is fitted to the measured shifts of 16 sites. In our tests that line put InSb itself at +0.47 mm/s, and not at zero. How well it ranks similar crystals hasn't been tested.", "Spin–orbit coupling is left out, which can move the gradients at and beside Sn and Sb. In our tests it moved some heavy elements' by next to nothing, and Bi's in Bi₂Se₃ by over half.", "Where the asymmetry is near 1, the signs and Vzz's axis say little."], "structure": {"cell": {"a": 9.491}, "sites": [["Pd", "8c", 0.25, 0.25, 0.25], ["Sn", "2a", 0, 0, 0], ["Sb", "24g", 0, 0.1523, 0.3408]], "relaxed_in": "r²SCAN+rVV10", "starting_structure": "a calculated one from the Alexandria database"}, "values": {"sites": {"Sb": {"isomer_shift_mm_per_s": -1.94, "quadrupole_coupling_mm_per_s": 3.35, "Vzz_1e21_V_per_m2": -7.65, "asymmetry": 0.97, "Vzz_axis": "along ⟨100⟩"}}}, "ground_state": {"method": "r²SCAN+rVV10", "program": "dft", "energy_above_hull_meV_per_atom": 69, "magnetic_order": "none"}, "notes_on_the_results": {"notes": ["By Löwdin's projections, Sb's valence shell holds 1.75 s and 3.23 p electrons, of which the p orbital along the axis of Vzz holds 1.15 electrons, and the two across it 1.04 each on average. These counts move charge from anions to cations, so they compare only between sites with like neighbours, and to about 0.03 electron. In our tests an imbalance of under 0.2 electron followed the gradient poorly. In a few test crystals an s electron was worth about −19 mm/s of shift, and a p electron +1."]}, "run_times": {"this_property": ["r²SCAN+rVV10 single point with electric field gradients, 2 runs (17 atoms): 21 s (8×8×8 k-mesh) and 21 s (6×6×6 k-mesh) on 16 vCPUs (Intel Xeon).", "r²SCAN+rVV10 single point (17 atoms, 6×6×6 k-mesh): 22 s on 16 vCPUs (Intel Xeon).", "Together these used 17 vCPU-minutes."]}}